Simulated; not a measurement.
{"material": "amorphous Si₆₉Ba₃₁ oxynitride with 50% N", "nominal_atomic_percent": {"Ba": 13.18, "N": 28.74, "O": 28.74, "Si": 29.34}, "how_its_cells_were_made": "The learned potential PET-MAD-S 1.6 cooled 6 melts of about 100 atoms (starting temperature 3800 to 4200 K) at 84 to 93 K/ps, with its pressure corrected to DFT's, to 45% of their starting temperature, and then to 300 K in a few ps. VASP, in r²SCAN+rVV10 without spin, then relaxed each glass's atoms and volume at 0 K. Springs kept the hot anions from pairing. So fast a quench leaves more disorder than a real glass has, and the composition may really crystallise or unmix.", "cell": "Number 6 of 6. One cell's values scatter about the glass's.", "atoms_in_the_cell": {"Ba": 13, "N": 28, "O": 29, "Si": 29}, "structure": {"method": "A learned potential's quench, last relaxed in r²SCAN+rVV10 by our DFT code.", "cubic_cell_side_angstrom": 11.29, "positions_angstrom": {"Ba": [[9.78, 2.94, 1.14], [2.92, 1.51, 9.8], [7.46, 10.0, 2.81], [7.56, 0.44, 6.93], [6.61, 7.96, 5.34], [0.55, 6.34, 3.4], [9.55, 7.21, 7.08], [0.73, 2.24, 4.41], [4.05, 11.12, 3.31], [7.84, 6.3, 0.26], [10.66, 2.4, 7.89], [4.84, 6.27, 2.52], [1.26, 10.31, 6.79]], "N": [[1.07, 4.89, 0.3], [5.2, 6.44, 11.22], [4.86, 4.32, 4.67], [3.76, 8.79, 6.24], [4.59, 7.95, 8.89], [6.24, 4.18, 0.89], [1.88, 2.07, 7.09], [3.49, 4.13, 11.21], [10.54, 0.55, 6.13], [2.01, 7.2, 7.75], [4.6, 6.13, 6.87], [1.53, 2.18, 0.82], [3.5, 1.92, 4.79], [7.02, 6.93, 7.99], [1.99, 4.49, 8.79], [7.91, 0.1, 10.3], [0.2, 6.51, 9.35], [7.54, 1.89, 2.24], [6.13, 9.68, 7.58], [2.67, 3.95, 2.8], [4.19, 2.77, 7.59], [2.61, 6.83, 10.42], [10.15, 9.5, 10.34], [3.01, 6.56, 4.61], [5.57, 4.57, 9.28], [1.32, 0.06, 2.74], [1.67, 8.95, 4.15], [6.57, 4.15, 7.02]], "O": [[0.74, 11.02, 0.13], [8.84, 9.62, 5.82], [8.67, 9.02, 0.8], [5.06, 11.06, 10.1], [2.53, 4.54, 6.18], [4.47, 8.58, 3.65], [10.52, 7.04, 0.43], [9.77, 4.75, 10.55], [5.63, 10.41, 1.32], [7.43, 7.15, 2.93], [7.34, 8.73, 9.89], [5.82, 1.72, 0.16], [5.69, 10.62, 5.24], [9.64, 2.72, 3.76], [7.42, 5.2, 4.61], [4.91, 2.42, 2.56], [7.13, 2.58, 4.93], [0.03, 8.98, 1.81], [0.35, 0.27, 8.94], [3.93, 8.9, 0.01], [10.47, 10.12, 3.86], [11.23, 5.16, 6.94], [3.83, 0.11, 6.95], [8.46, 0.45, 4.37], [9.24, 5.26, 2.4], [9.51, 6.75, 4.6], [3.21, 0.02, 0.69], [6.34, 1.84, 8.9], [1.35, 9.22, 9.53]], "Si": [[11.01, 5.7, 10.83], [5.7, 3.22, 8.23], [8.4, 9.83, 10.54], [8.47, 6.04, 3.57], [9.7, 10.83, 5.13], [4.87, 10.12, 6.55], [4.51, 10.38, 0.22], [5.16, 4.75, 11.0], [3.77, 5.41, 5.53], [6.29, 8.38, 8.61], [4.18, 7.5, 10.49], [0.26, 10.41, 10.02], [3.44, 1.64, 6.42], [8.21, 2.0, 3.77], [2.24, 3.66, 1.18], [6.49, 4.04, 5.28], [3.93, 3.15, 3.68], [2.34, 5.12, 10.42], [3.71, 7.52, 7.44], [5.98, 5.61, 7.88], [1.02, 5.72, 7.96], [1.65, 0.56, 1.2], [6.4, 0.8, 10.26], [0.65, 9.87, 3.16], [2.63, 3.56, 7.48], [10.3, 8.65, 0.59], [1.53, 7.62, 9.38], [3.17, 8.24, 4.59], [6.21, 2.61, 1.51]]}}, "density": {"method": "The volume that VASP's r²SCAN+rVV10 gave after the learned potential's quench.", "known_error": "It was 4% from the measured density (root mean square) in 45 oxide glasses and dense films.", "g_per_cm3": 3.99}, "thermal_conductivity": {"method": "Calculated by the harmonic theory of Allen and Feldman, in r²SCAN+rVV10 without spin, by our plane-wave PAW DFT code. That relaxed the cell's atoms again at its volume, to 0.003 eV/Å, and found its force constants by perturbation theory, at 500 eV and Γ. They were interpolated to 4×4×4 wavevectors, with the long-ranged forces of the Born charges. A mode's diffusivity sums its couplings to the others by the heat flux, and we gave that sum's delta function a Gaussian's standard deviation of 1.4 meV, which is four spacings of the lower half of the modes. The modes have Bose–Einstein statistics, and the structure is frozen at every temperature. Anharmonicity, the long free paths of sound waves, any electrons' heat and a film's interfaces are left out.", "known_error": "It usually reads low, and it failed its check on films. For about 55 bulk oxide glasses at room temperature, it gave a median 0.8 of the measured value, and 0.65 to 1.1 for eight in ten. About a quarter of those were measured as diffusivities, which we multiplied by our own heat capacities. For 19 oxide and nitride films the median was 0.8 too, but that range was 0.5 to 1.6, and it predicted the changes between one laboratory's films no better than assuming none. In–Zn and In–Ga–Zn oxides read 0.45 to 0.75, and no oxide of Hf or Zr could be checked. Other temperatures are nearly unchecked, and the cold values can be much lower still, as Si₃N₄'s was at 100 K.", "at_300_k_w_per_m_k": 0.716, "along_x_y_and_z_at_300_k_w_per_m_k": [0.57, 0.862, 0.717], "by_temperature_w_per_m_k": {"100 K": 0.316, "150 K": 0.465, "200 K": 0.575, "250 K": 0.656, "300 K": 0.716, "400 K": 0.799, "500 K": 0.849, "600 K": 0.881}}, "dielectric_response": {"method": "Perturbation theory in r²SCAN+rVV10 by our DFT code, on a shifted 2×2×2 mesh, with the ions' part from the harmonic modes at Γ. One soft mode can dominate that part in a cell.", "known_error": "These weren't themselves checked against measurements. In 356 oxide cells both constants were a median 2% above those of a method in VASP, whose static constant erred by about 25% against measured oxides. That one was 1.6 to 1.8 times too high for five of nine films with much La or Zr, and only 0.4 to 0.6 of the four highest measured constants, those of Nb₂O₅, SrTa₂O₆, LaLuO₃ and a bismuth borate.", "electronic_dielectric_constant": 3.42, "static_dielectric_constant": 10.2, "mean_born_charges_e": {"Ba": 2.66, "N": -2.37, "O": -2.04, "Si": 3.14}}, "run_times": ["r²SCAN+rVV10 relaxation, perturbation theory with a field and Allen–Feldman sums in our DFT code (99 atoms): 412 s on 16 vCPUs (AMD EPYC)."]}